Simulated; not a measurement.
{"formula": "Y6Mg5Al", "space_group": "Cmmm", "property": "relaxed structure and formation energy", "method": {"name": "r²SCAN", "program": "dft", "known_error": "On alloys and other crystals with few anions or none in our tests, it missed measured formation enthalpies by 0.05 eV per atom and volumes by 1.5% on average. Its competing phases and elements may have used any of our builds. Put on one zero, their energies agreed within 0.13 meV per atom in nine of ten, but about one magnetic run in fifty ended in another state."}, "notes": ["A learned potential took the relaxation's first steps, and DFT finished it. No distortion of lower symmetry was looked for, except any that an order of spins or orbitals brings, so the crystal may be unstable against one.", "The hull is built from a list of measured and predicted phases of these elements, in the same method. Most of those were relaxed by a learned potential and then loosely by DFT, which in a few left the potential's cell as it was.", "In our tests the cohesive energies of 22 transition metals missed by 0.4 eV per atom on average, and a compound carries its elements' errors in proportion.", "The states at the Fermi level are averaged over about 0.1 eV.", "A label such as Y1 counts that element's sites, in the structure's order.", "The formation energy is relative to hcp Y (ferromagnetic in r²SCAN, unlike the real metal; the moments lower that metal by about 40 meV per Y atom), hcp Mg and fcc Al.", "Our list of phases has no other structure of this formula, so none was compared."], "structure": {"cell": {"a": 5.335, "b": 16.029, "c": 7.539}, "sites": [["Y", "4k", 0, 0, 0.2594], ["Y", "8n", 0, 0.3379, 0.2559], ["Mg", "2b", 0.5, 0, 0], ["Mg", "4i", 0, 0.1682, 0], ["Mg", "4j", 0, 0.1714, 0.5], ["Al", "2c", 0.5, 0, 0.5]], "relaxed_in": "r²SCAN", "before_relaxation": {"source": "a calculated one from the Alexandria database", "space_group": "Cmmm", "cell": {"a": 5.318, "b": 15.978, "c": 7.547}, "sites": [["Y", "4k", 0, 0, 0.259], ["Y", "8n", 0, 0.3376, 0.2556], ["Mg", "2b", 0.5, 0, 0], ["Mg", "4i", 0, 0.1683, 0], ["Mg", "4j", 0, 0.1705, 0.5], ["Al", "2c", 0.5, 0, 0.5]]}}, "values": {"formation_energy_eV_per_atom": -0.179, "energy_above_hull_meV_per_atom": 2, "cohesive_energy_eV_per_atom": 3.25, "band_gap_eV": 0.0, "states_at_fermi_level_per_eV_per_atom": 0.98, "unenhanced_sommerfeld_coefficient_mJ_per_K2_per_mol_of_atoms": 2.3, "density_g_per_cm3": 3.51, "volume_Å3_per_atom": 26.86, "magnetic_order": "none", "dimensions_of_bonding": 3, "is_polar": false, "nearest_neighbours_Å": {"Y–Al": 3.18, "Y–Mg": 3.24}, "neighbours": {"Y1": "2 Al at 3.23 Å, 6 Mg (2 at 3.29, 2 at 3.31 and 2 at 3.33 Å) and 5 Y (1 at 3.63 and 4 at 3.72 Å)", "Y2": "1 Al at 3.18 Å, 7 Mg (4 at 3.24, 2 at 3.29 and 1 at 3.33 Å) and 3 Y (1 at 3.68 and 2 at 3.72 Å)", "Mg1": "8 Y (4 at 3.24 and 4 at 3.31 Å)", "Mg2": "8 Y (4 at 3.29 and 4 at 3.33 Å)", "Mg3": "8 Y (6 at 3.24 and 2 at 3.29 Å) and 4 Mg (2 at 3.67 and 2 at 3.77 Å)", "Al": "8 Y (4 at 3.18 and 4 at 3.23 Å) [cube]"}, "shortest_distances_of_other_pairs_Å": {"Mg–Al": 3.77}, "lowest_mixture_of_other_formulas": [{"formula": "YMg", "space_group": "Pm-3m", "share_of_atoms": 0.667, "formation_energy_eV_per_atom": -0.112, "structure_is_from": "the Materials Project"}, {"formula": "Y2MgAl", "space_group": "Fm-3m", "share_of_atoms": 0.333, "formation_energy_eV_per_atom": -0.319, "structure_is_from": "the Materials Project"}], "energy_above_that_mixture_meV_per_atom": 2}, "notes_on_the_results": {"notes": ["The relaxed crystal is itself among the listed phases, one from Alexandria.", "No lower state came from starting with parallel or opposed spins."]}, "run_times": {"relaxation_and_ground_state": ["The learned potential PET-MAD, first guess at the structure, which DFT may not use (12 atoms): 12 s on 4 vCPUs (Intel Xeon).", "r²SCAN single point, 11 runs (12 atoms): from 15 s (120 k-points, light settings) to 75 s (120 k-points, spin-polarised, light settings) on 4 vCPUs (AMD EPYC), summing to 7.2 min.", "r²SCAN single point, 5 runs: from 8 s (12 atoms, 270 k-points) to 29 s (12 atoms, 120 k-points, spin-polarised, light settings) on 16 vCPUs (AMD EPYC), summing to 91 s.", "r²SCAN relaxation (12 atoms, 144 k-points, 4 steps): 12 s on 16 vCPUs (AMD EPYC).", "r²SCAN single point with band energies (12 atoms, 144 k-points, bands at 116 k-points): 14 s on 16 vCPUs (AMD EPYC).", "Together these used 61 vCPU-minutes."]}}